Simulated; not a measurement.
{"formula": "NbCrAlC", "space_group": "P6_3mc", "property": "altermagnetism and spin splitting", "method": {"name": "r²SCAN", "program": "dft", "known_error": "Its classing of a given order agreed with a second analysis for all 137 antiferromagnets in our tests, so it is as sure as the calculated order and structure."}, "notes": ["The remaining notes are on the crystal's structure and ground state.", "r²SCAN puts the magnetic metals Cr, Fe and Co too low in energy beside many of their compounds, so one that has been made can seem unstable, most of all where that element is among its competing phases.", "r²SCAN can give a metal moments that are too large, or that the real one lacks, and can choose the wrong order."], "caution": "The crystal's structure or ground state is in some doubt; see the notes after the results.", "structure": {"cell": {"a": 3.013, "c": 13.493}, "sites": [["Nb", "2b", "1/3", "2/3", 0], ["Cr", "2b", "1/3", "2/3", 0.3278], ["Al", "2b", "1/3", "2/3", 0.6688], ["C", "2a", 0, 0, 0.4009]], "relaxed_in": "r²SCAN", "starting_structure": "a calculated one from the Open Quantum Materials Database"}, "values": {"is_altermagnet": false, "largest_spin_moment_within_a_sphere_μB": 1.79, "best_other_order_less_best_altermagnet_meV_per_magnetic_atom": -22}, "ground_state": {"method": "r²SCAN", "program": "dft", "energy_above_hull_meV_per_atom": 135, "magnetic_order": "antiferromagnetic"}, "notes_on_the_results": {"notes": ["In the calculated order, spins are opposed in 1/3 of the Cr–Cr pairs at 3.01 Å. The real crystal's pattern can be another.", "It isn't an altermagnet, since a translation takes one spin's atoms to the other's, which makes the two spins' bands the same at every k-point. Of the orders that were searched, the best altermagnet lies 22 meV per Cr higher. That compares the best order of each sort on the structure and k-points of the search's rougher runs, and so leaves out what each gains by relaxing.", "The remaining notes are on the crystal's structure and ground state.", "A non-collinear magnetic order, of which none was calculated, is likely to be lower.", "In its magnetic order, a distortion shifts atoms by up to 0.03 Å, which is averaged out in the structure that is given."]}}